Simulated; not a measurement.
{"formula": "Ti3V2Ge3", "space_group": "P6_3/mcm", "property": "magnetic moments under pressure", "method": {"name": "r²SCAN, from cells of slightly less and more volume with the shape and atoms relaxed, at 0 K", "program": "dft", "known_error": "In our tests of r²SCAN on three strongly magnetic metals, the net moment's fall with pressure was within 12% of the measured one in two of them, but three times too small in YFe₂, and in 29 crystals whose d ln m/d ln V was 1 or more, another meta-GGA found no magnetic order in half, and typically differed by a factor of two in the rest."}, "caution": "The crystal's structure or ground state is in some doubt; see the notes after the results.", "values": {"log_moment_slope_with_log_volume": 3.31, "hydrostatic_bulk_modulus_GPa": 144}, "structure": {"cell": {"a": 7.443, "c": 5.051}, "sites": [["Ti", "6g", 0.2483, 0, 0.25], ["V", "4d", "1/3", "2/3", 0], ["Ge", "6g", 0.6072, 0, 0.25]], "relaxed_in": "r²SCAN", "starting_structure": "a calculated one from the Alexandria database"}, "ground_state": {"method": "r²SCAN", "program": "dft", "energy_above_hull_meV_per_atom": 0, "magnetic_order": "antiferromagnetic"}, "notes_on_the_results": {"notes": ["With 2% less and more volume (steps of 0.02 in ln V), and the shape and atoms relaxed, in the same magnetic order, the pressure changes by +3.01 and −2.75 GPa, which is a bulk modulus of 144 GPa. Each 1% of volume changes a by 0.31% and c by 0.38%.", "The integral of the spin density's size, which is 0.41 μB per atom, changes by −6.73% when squeezed and by +6.50% when stretched, so d ln m/d ln V is 3.31.", "The remaining notes are on the crystal's structure and ground state.", "Only some starts reach its moments, and DFT often gives such a metal moments that the real one lacks, so this one's may not be real."]}, "run_times": {"this_property": ["r²SCAN relaxation in a fixed cell, 5 runs (16 atoms, 490 k-points, spin-polarised): from 34 s (3 steps) to 2.4 min (4 steps) on 16 vCPUs, summing to 6.2 min."]}}